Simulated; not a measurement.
{"formula": "Co3InSnS2", "space_group": "R-3m", "property": "point defect", "of": {"defect": "F on S's site"}, "method": {"name": "HSE06 supercell at one k-point, with the atoms held where r²SCAN left them after a search in PBEsol, and corrected for its size", "program": "VASP 6.6.1, with our DFT code for the band gap and the permittivities, and pydefect 0.10.1 for the correction", "known_error": "Twenty donors' levels were 0.13 eV from measured ones on average, but the eight deeper than 0.1 eV were 0.3 off and the worst 1.2."}, "notes": ["Charges from +1 to −1 were calculated, in a supercell of 56 atoms whose images lie 10.5 Å apart. There, at one mean-value k-point, away from Γ, VASP relaxed nine defect structures with PBEsol, and then, with r²SCAN, the best at each charge that the defect held. A relaxation stops, often at its first step in the second functional, once it is predicted to gain under 4 meV more in the first or 8 meV in the second, and that gain is counted. One that runs out of steps may have up to 50 meV left. The size correction (after Kumagai and Oba) uses a static permittivity of 51 to 52 by axis.", "The remaining notes are on the crystal's structure and ground state.", "r²SCAN puts the magnetic metals Cr, Fe and Co too low in energy beside many of their compounds, so this crystal's energy above the hull may be too high."], "caution": "Some of these results are doubtful; see the notes after them.", "structure": {"cell": {"a": 5.252, "c": 13.528}, "sites": [["Co", "9d", 0.5, 0, 0.5], ["In", "3a", 0, 0, 0], ["Sn", "3b", 0, 0, 0.5], ["S", "6c", 0, 0, 0.279]], "relaxed_in": "r²SCAN", "starting_structure": "a calculated one from the Materials Project"}, "values": {"stable_charges": null, "transition_levels": null}, "ground_state": {"method": "r²SCAN", "program": "our DFT code", "energy_above_hull_meV_per_atom": 34, "magnetic_order": "none"}, "notes_on_the_results": {"notes": ["VASP then ran HSE06 on two of the defect's structures and on the perfect cell, with the atoms held. Those are the states that were stable in r²SCAN or might become so, and the hybrid hasn't tested any other charge. The valence-band top is the perfect cell's highest level, moved by r²SCAN's step from its k-point to the true top, and the gap of 0.7 eV is HSE06's by our DFT code. These values leave out spin–orbit coupling, which hardly changes the ground state's gap.", "Its levels in HSE06 aren't settled, since not every run finished soundly.", "Counting from the valence-band top, the study from r²SCAN's energies, in the same gap, has (+1/0) not settled.", "These further numbers aren't settled. HSE06 has only a state at a charge of +1, and so no level.", "The remaining notes are on the crystal's structure and ground state.", "In r²SCAN, a gap as narrow as this crystal's is often half the real one, or less."]}, "run_times": {"this_property": ["Our DFT code, r²SCAN single point (7 atoms, 108 k-points): 7 s on 4 vCPUs (AMD EPYC).", "Our DFT code, HSE06 single point with band energies, 2 runs (7 atoms, 5×5×5 k-mesh): 35 s (bands at 3 k-points) and 49 s (bands at 5 k-points) on 16 vCPUs (AMD EPYC).", "Our DFT code, HSE06 single point (7 atoms, 5×5×5 k-mesh): 21 s on 16 vCPUs (AMD EPYC).", "Our DFT code, r²SCAN single point with band energies (7 atoms, 6×6×6 k-mesh, bands at 4 k-points): 7 s on 4 vCPUs (AMD EPYC).", "Our DFT code, r²SCAN DFPT Γ-point phonons, permittivity and Born charges with their ground state (7 atoms, 7×7×7 k-mesh, further k-points of its own for the field's response): 45 s on 16 vCPUs (AMD EPYC).", "pydefect, finite-size charge corrections, 9 runs: 2 to 3 s each on 4 vCPUs, summing to 21 s.", "Its runs, timed or not, include those on the perfect crystal, and the semilocal search for the defect's structures."]}}